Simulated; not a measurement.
{"formula": "MnHfV2O6", "space_group": "P1", "property": "magnetic ordering temperature, exchange couplings and magnons", "method": {"name": "r²SCAN linear response, with a classical Monte Carlo", "program": "The DFT code and UppASD 6.0.2"}, "notes": ["The spins are turned slightly, with all the electrons free to relax, and the energy is mapped on E = −Σ J e·e over pairs of unit vectors, so a positive J favours parallel spins.", "In a ferrimagnet the Curie–Weiss temperature describes only the susceptibility far above the transition, and says little about the transition itself.", "The response leaves out the U with which the crystal was relaxed.", "The Curie–Weiss temperature is much rougher than an ordering temperature, and can have the wrong sign where couplings compete.", "A coupling's neighbours are the number of such pairs that an atom of its first site has, on average.", "An element's sites are numbered as they come in the structure.", "The values leave out spin–orbit coupling.", "The remaining notes are on the crystal's structure and ground state.", "In our tests on oxides, the gap in r²SCAN with a U missed measured ones by 0.5 eV on average, and was about as often too wide as too narrow.", "r²SCAN+U can choose the wrong magnetic order, or give one to a crystal that really has none."], "structure": {"cell": {"a": 5.21, "b": 5.227, "c": 5.527, "alpha": 89.37, "beta": 117.92, "gamma": 119.78}, "sites": [["Mn", "1a", 0, 0, 0], ["Hf", "1a", 0.9949, 0.4933, 0.4792], ["V", "1a", 0.5768, 0.2874, 0.859], ["V", "1a", 0.5778, 0.7906, 0.3597], ["O", "1a", 0.0712, 0.4104, 0.1486], ["O", "1a", 0.0904, 0.18, 0.646], ["O", "1a", 0.4666, 0.8913, 0.6401], ["O", "1a", 0.495, 0.0734, 0.1541], ["O", "1a", 0.7406, 0.6648, 0.1589], ["O", "1a", 0.742, 0.5577, 0.6405]], "relaxed_in": "r²SCAN+U (U = 1.7 eV on Mn and 1 eV on V)", "starting_structure": "a calculated one from the Alexandria database"}, "values": {"curie_temperature_K": 167, "mean_field_temperature_K": 236, "curie_weiss_temperature_K": -136, "model_keeps_the_order": true, "magnon_bandwidth_meV": 101, "spin_wave_stiffness_meV_Å2": 634, "exchange_stiffness_pJ_per_m": 2.3, "mean_spins_with_what_they_induce_μB": {"Mn": 4.9, "V1": 1.99, "V2": 1.91}, "chief_couplings": [{"pair": "Mn–V2", "distance_Å": 2.99, "neighbours": 1, "spins": "opposed", "J_meV": -9.6}, {"pair": "Mn–V2", "distance_Å": 3.41, "neighbours": 1, "spins": "opposed", "J_meV": -1.6}, {"pair": "Mn–V2", "distance_Å": 3.44, "neighbours": 1, "spins": "opposed", "J_meV": -7.8}, {"pair": "Mn–V2", "distance_Å": 3.51, "neighbours": 1, "spins": "opposed", "J_meV": -11.3}, {"pair": "Mn–V1", "distance_Å": 3.06, "neighbours": 1, "spins": "opposed", "J_meV": -15.7}, {"pair": "Mn–V1", "distance_Å": 3.1, "neighbours": 1, "spins": "opposed", "J_meV": -12.8}, {"pair": "Mn–V1", "distance_Å": 3.1, "neighbours": 1, "spins": "opposed", "J_meV": -1.4}, {"pair": "V1–V2", "distance_Å": 3.77, "neighbours": 1, "spins": "parallel", "J_meV": 12.9}, {"pair": "V1–V2", "distance_Å": 3.79, "neighbours": 1, "spins": "parallel", "J_meV": 6.8}, {"pair": "V1–V2", "distance_Å": 3.84, "neighbours": 1, "spins": "parallel", "J_meV": 8.6}, {"pair": "V1–V2", "distance_Å": 3.84, "neighbours": 1, "spins": "parallel", "J_meV": 5.2}, {"pair": "V1–V2", "distance_Å": 3.84, "neighbours": 1, "spins": "parallel", "J_meV": -3.0}]}, "ground_state": {"method": "r²SCAN+U", "program": "dft", "energy_above_hull_meV_per_atom": 80, "magnetic_order": "ferrimagnetic"}, "notes_on_the_results": {"notes": ["In this calculation it is an insulator.", "All of one atom's couplings add up to: Mn +57.5, V1 +63.8, V2 +61.1 meV. In such a sum each counts as positive where it favours this order. The model fades them out between 7 and 14 Å, and each sum is of the faded ones, though the chief couplings are given whole. In the model, parallel spins lie 42 meV per spin above this order, with the structure held.", "In the model this order is stable against every small turn, so no spiral, canting or other order lies lower.", "The magnons are from linear spin-wave theory without anisotropy. Their stiffness is the geometric mean of three principal values that run from 450 to 950 meV Å².", "The response is on a k-mesh of 294 points, with a smearing of 0.05 eV.", "With the same couplings, quantum spins that all had one S would have mean-field and Curie–Weiss temperatures (S + 1)/S times as large as these classical ones. But the model's moments differ in size, and if the real spins do too, no such factor holds.", "For Cr, Mn, Fe and Ni, r²SCAN's couplings are usually too strong (judging by Alaei et al., arXiv:2504.15764). Classical spins order too low, which partly hides that in the temperature."]}, "run_times": {"this_property": ["r²SCAN single point (10 atoms, 5×5×5 k-mesh, spin-polarised, light settings): 55 s on 4 vCPUs (AMD EPYC).", "r²SCAN single point with exchange couplings (10 atoms, 294 k-points, spin-polarised): 4.1 min on 16 vCPUs (Intel Xeon).", "UppASD, classical Heisenberg Monte Carlo temperature scan with the model's ground state and spin waves (3 spins and 458 couplings per cell, supercells of some thousands of spins): 2.6 min on 2 vCPUs (AMD EPYC).", "Together these used 75 vCPU-minutes."]}}